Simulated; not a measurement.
{"material": "amorphous SiO₂/largely crystalline HfO₂ with an oxide layer of 50% La and 50% Sc", "family": "dipole layers between amorphous silica and largely crystalline hafnia", "design": {"dopant": "La", "codopant": "Sc", "share": 50}, "added_cations_1e14_per_cm2": {"La": 3.63, "Sc": 3.63}, "method": "Learned potentials made this structure. NEP89 quenched the two films, and PET-MAD relaxed them, and then, with every mass set to 25 u, melted the middle of the stack at 5000 K, held it at 3200 K for 4.5 ps, cooled it to 1400 K in 9 ps and then to 100 K, and relaxed it. r²SCAN at 500 eV (PAW, Γ point, dipole correction) then relaxed it for up to 12 steps, towards 0.12 eV/Å. Atoms tagged 0 stayed where the potentials put them, and those tagged 2 moved as one body. The undoped stacks' and crystalline oxides' values were calculated beforehand in the DFT code, with the same PAW files. A threshold shift is the vacuum step of a blank, which is the same stack with a layer of HfO₂, less this stack's.", "check_against_measurements": "This method missed its check: for six elements, differences between mean shifts were 0.32 V off, where 0.25 was allowed and predicting no change gives 0.44. That supports a large change's direction, and not its size. The other quantities are unchecked. Measured with Sc alone, in other stacks: −0.05 V for a whole film of its oxide, with fixed charge taken out (Adachi et al., ECS Transactions 11(4), 157, 2007).", "limits": "There is no silicon channel, gate metal or fixed charge, and the layer was put at the interface by hand. The potentials have no explicit long-range electrostatics. PET-MAD's energies favour large dipoles more than r²SCAN's do, so it probably exaggerates differences between layers. The slab's free faces can set its gap. The melt's height is fixed by an assumed volume for each oxide, which the added thickness mostly repeats.", "note": "This is one small glass. Its step scatters from glass to glass by 0.6 to 1.2 V, depending on the layer, so only the mean of many is a prediction. A state's shares are as the DFT code divides it among the atoms, and another division would give other shares.", "zero_of_the_shifts": "The blank only adds HfO₂ to HfO₂, which should shift nothing, yet its vacuum step lies 0.26 ± 0.05 V from that of the stack with no layer, for an unknown cause. So the zero of these shifts is unsure by about that much, and those from the blank were mostly more negative than the measured ones.", "threshold_shift_of_all_cells_V": {"mean": -0.437, "standard_error": 0.065, "cells": 128, "mean_from_the_stack_with_no_layer": -0.172}, "r2SCAN": {"vacuum_step_hafnia_less_silica_eV": -1.263, "slab_gap_eV": 4.319, "highest_filled_state_shares": {"O": 0.93, "Si": 0.0, "Hf": 0.06, "Sc": 0.0, "La": 0.0}, "lowest_empty_state_shares": {"O": 0.39, "Si": 0.0, "Hf": 0.59, "Sc": 0.01, "La": 0.01}, "threshold_shift_V": -0.578, "largest_force_left_eV_per_angstrom": 0.34, "dopants": {"La": {"effective_coordination_number": 5.34, "oxygen_bond_angstrom": 2.421, "share_of_its_oxygens_on_Si": 0.39, "share_of_its_oxygens_on_Hf": 0.65}, "Sc": {"effective_coordination_number": 5.42, "oxygen_bond_angstrom": 2.117, "share_of_its_oxygens_on_Si": 0.58, "share_of_its_oxygens_on_Hf": 0.47}}, "Si_O_Si_bridges": 41, "oxygens_on_one_Si": 14, "O_O_bonds": 0}, "structure_from_the_learned_potentials": {"cell_angstrom": [10.5, 10.5, 29.0], "elements": "O Si O Si O O Si Si O Si O Si O O O O Si O O O O Si Si O O O Si O O O O O Si O O O O Si O O O O Si O O Si Si Si O O O Si O O Si O O O O O O Si Si O O O O O Si Si Si Si O Hf O O Hf O O O Hf Hf O O O Hf O Hf O Hf O O Hf O O O O Hf O O O O O Hf Hf O O Hf Hf O O Hf Hf O Hf O O Hf O O O O O O O O Hf O Hf O Hf O O O O O O Hf O O O Hf Hf Hf O O Sc O O Sc La Sc O Sc O O O La O O La O O La", "tags": "00111000011111000101011110011001010101110110101111110011011000000000001111222222211212111121222212111111212122222222212111122221112212121111211111111111111111111111", "positions_angstrom": [[10.264, 2.8, 5.316], [2.263, 7.018, 6.86], [1.647, 1.325, 13.077], [7.178, 1.01, 11.952], [2.47, 3.839, 12.694], [3.798, 2.827, 8.105], [10.419, 5.594, 7.356], [8.931, 3.667, 5.825], [3.517, 6.931, 5.857], [6.56, 5.451, 13.848], [4.041, 0.935, 9.791], [3.68, 2.527, 9.683], [8.006, 4.22, 11.192], [5.182, 9.334, 10.689], [2.628, 7.058, 8.441], [5.298, 7.05, 7.681], [6.586, 6.3, 8.273], [6.132, 10.373, 15.418], [7.691, 7.498, 8.338], [8.781, 6.72, 10.57], [1.378, 5.684, 6.677], [7.708, 9.907, 15.319], [4.144, 8.664, 11.764], [9.152, 2.394, 9.75], [0.776, 0.074, 10.888], [4.754, 1.205, 6.164], [3.985, 2.627, 6.501], [6.647, 0.985, 10.392], [2.877, 9.624, 12.129], [5.816, 10.239, 8.134], [1.142, 0.468, 5.946], [4.815, 8.322, 13.175], [9.658, 3.0, 8.386], [3.612, 7.348, 10.958], [2.437, 2.69, 5.952], [0.285, 9.683, 13.253], [10.167, 6.987, 8.132], [7.522, 5.718, 11.009], [4.644, 3.336, 10.677], [6.053, 1.726, 12.901], [7.506, 3.908, 5.038], [1.179, 8.036, 10.338], [5.446, 0.114, 9.72], [3.308, 9.922, 7.256], [10.316, 3.185, 14.043], [5.055, 7.336, 6.094], [0.556, 9.444, 9.78], [9.056, 7.56, 9.159], [6.436, 5.814, 9.821], [8.626, 1.9, 12.17], [9.458, 9.032, 9.691], [1.684, 3.992, 11.275], [1.452, 8.335, 6.352], [1.031, 9.946, 8.353], [2.354, 6.923, 10.05], [2.166, 2.857, 10.198], [5.306, 8.948, 5.87], [1.87, 5.464, 10.551], [7.158, 6.306, 12.492], [5.923, 6.235, 5.228], [10.247, 4.506, 8.538], [1.723, 9.815, 6.931], [6.281, 4.722, 5.8], [6.855, 5.044, 7.289], [4.933, 3.802, 5.872], [8.547, 2.899, 7.208], [9.44, 5.187, 6.135], [0.447, 2.175, 7.801], [0.943, 2.064, 6.231], [4.836, 10.209, 6.829], [1.49, 10.396, 12.366], [9.16, 3.097, 11.205], [9.421, 5.374, 18.053], [9.603, 6.53, 19.773], [0.664, 6.4, 23.898], [0.659, 8.842, 23.96], [9.414, 2.454, 23.537], [2.41, 6.449, 21.939], [4.16, 6.399, 23.896], [2.411, 1.202, 21.955], [2.41, 7.695, 23.528], [7.733, 3.955, 18.521], [7.509, 8.576, 14.412], [9.411, 9.174, 22.146], [6.144, 8.395, 19.548], [5.913, 2.454, 23.537], [4.235, 10.457, 20.304], [5.808, 1.46, 19.779], [6.196, 6.448, 15.087], [2.369, 6.474, 19.803], [5.908, 6.453, 21.939], [4.099, 2.467, 19.677], [0.663, 5.036, 22.421], [2.411, 3.92, 22.14], [7.662, 8.842, 23.962], [0.662, 3.598, 23.956], [8.552, 7.727, 18.599], [9.411, 7.698, 23.53], [9.647, 3.027, 18.985], [2.305, 5.311, 18.198], [3.821, 2.865, 15.362], [6.074, 2.836, 17.899], [7.478, 2.582, 20.043], [9.264, 1.354, 19.932], [4.161, 10.288, 22.438], [0.636, 0.434, 20.26], [9.414, 6.45, 21.943], [0.665, 4.101, 18.22], [7.663, 10.29, 22.44], [5.913, 3.924, 22.142], [7.663, 1.156, 23.914], [2.412, 2.452, 23.538], [0.661, 10.288, 22.438], [9.415, 3.92, 22.138], [7.665, 5.036, 22.419], [0.665, 1.155, 23.914], [4.16, 8.84, 23.958], [7.565, 9.458, 18.453], [4.163, 1.154, 23.913], [3.889, 7.494, 19.048], [4.203, 5.311, 20.302], [0.848, 4.063, 16.215], [8.273, 3.407, 16.6], [5.913, 9.178, 22.15], [7.665, 3.599, 23.952], [5.912, 1.206, 21.955], [5.911, 7.696, 23.528], [6.464, 5.594, 18.008], [5.35, 8.403, 15.109], [9.202, 0.291, 18.288], [4.161, 5.036, 22.421], [2.41, 9.175, 22.147], [7.687, 5.42, 20.256], [9.412, 1.201, 21.957], [0.649, 5.11, 20.241], [7.66, 6.402, 23.892], [2.68, 10.272, 18.248], [2.545, 1.096, 19.779], [9.148, 6.357, 15.331], [7.648, 0.009, 20.304], [4.161, 3.597, 23.954], [9.458, 4.41, 15.367], [4.456, 9.18, 18.174], [5.817, 6.481, 19.756], [5.257, 4.678, 13.361], [0.806, 1.158, 15.6], [4.452, 3.151, 12.598], [8.4, 0.786, 14.849], [7.625, 4.301, 14.256], [10.124, 1.226, 13.946], [8.934, 8.304, 12.694], [7.794, 6.931, 16.703], [3.826, 8.729, 16.289], [1.856, 2.812, 14.716], [8.596, 9.257, 16.519], [5.902, 0.2, 18.196], [7.734, 10.035, 12.244], [6.419, 2.338, 15.374], [0.08, 3.777, 11.472], [6.277, 8.308, 17.043], [0.585, 10.135, 17.172], [0.756, 7.646, 19.536], [1.836, 2.48, 18.426], [3.955, 3.733, 17.683]]}, "structure_after_r2SCAN": {"cell_angstrom": [10.5, 10.5, 29.0], "elements": "O Si O Si O O Si Si O Si O Si O O O O Si O O O O Si Si O O O Si O O O O O Si O O O O Si O O O O Si O O Si Si Si O O O Si O O Si O O O O O O Si Si O O O O O Si Si Si Si O Hf O O Hf O O O Hf Hf O O O Hf O Hf O Hf O O Hf O O O O Hf O O O O O Hf Hf O O Hf Hf O O Hf Hf O Hf O O Hf O O O O O O O O Hf O Hf O Hf O O O O O O Hf O O O Hf Hf Hf O O Sc O O Sc La Sc O Sc O O O La O O La O O La", "tags": "00111000011111000101011110011001010101110110101111110011011000000000001111222222211212111121222212111111212122222222212111122221112212121111211111111111111111111111", "positions_angstrom": [[10.264, 2.8, 5.316], [2.263, 7.018, 6.86], [1.659, 1.403, 12.934], [7.307, 1.0, 12.014], [2.515, 3.908, 12.61], [3.798, 2.827, 8.105], [10.419, 5.594, 7.356], [8.931, 3.667, 5.825], [3.517, 6.931, 5.857], [6.563, 5.582, 13.766], [4.14, 0.939, 9.81], [3.744, 2.522, 9.688], [8.05, 4.248, 11.243], [5.206, 9.266, 10.647], [2.628, 7.058, 8.441], [5.298, 7.05, 7.681], [6.586, 6.3, 8.273], [6.111, 10.433, 15.09], [7.691, 7.498, 8.338], [8.84, 6.711, 10.548], [1.378, 5.684, 6.677], [7.697, 10.053, 14.936], [4.13, 8.658, 11.706], [9.116, 2.412, 9.736], [0.729, 0.062, 10.874], [4.754, 1.205, 6.164], [3.985, 2.627, 6.501], [6.778, 0.815, 10.46], [2.906, 9.683, 12.031], [5.816, 10.239, 8.134], [1.142, 0.468, 5.946], [4.748, 8.298, 13.134], [9.658, 3.0, 8.386], [3.565, 7.341, 10.951], [2.437, 2.69, 5.952], [0.411, 9.713, 13.3], [10.167, 6.987, 8.132], [7.563, 5.739, 11.002], [4.689, 3.354, 10.652], [6.209, 1.847, 12.864], [7.506, 3.908, 5.038], [1.137, 8.027, 10.329], [5.514, 0.079, 9.738], [3.308, 9.922, 7.256], [10.383, 3.239, 13.896], [5.055, 7.336, 6.094], [0.52, 9.44, 9.766], [9.057, 7.566, 9.148], [6.468, 5.812, 9.823], [8.75, 1.886, 12.138], [9.428, 9.052, 9.651], [1.724, 3.986, 11.197], [1.452, 8.335, 6.352], [1.031, 9.946, 8.353], [2.323, 6.922, 10.03], [2.21, 2.823, 10.17], [5.306, 8.948, 5.87], [1.858, 5.456, 10.477], [7.26, 6.421, 12.458], [5.923, 6.235, 5.228], [10.247, 4.506, 8.538], [1.723, 9.815, 6.931], [6.281, 4.722, 5.8], [6.855, 5.044, 7.289], [4.933, 3.802, 5.872], [8.547, 2.899, 7.208], [9.44, 5.187, 6.135], [0.447, 2.175, 7.801], [0.943, 2.064, 6.231], [4.836, 10.209, 6.829], [1.521, 10.444, 12.308], [9.197, 3.114, 11.188], [9.936, 5.749, 17.755], [10.073, 6.963, 19.397], [1.237, 6.901, 23.55], [1.232, 9.342, 23.612], [9.987, 2.954, 23.189], [2.983, 6.95, 21.592], [4.733, 6.9, 23.549], [2.984, 1.702, 21.608], [2.983, 8.196, 23.181], [8.297, 4.341, 18.261], [7.48, 8.497, 14.394], [9.984, 9.675, 21.799], [6.66, 8.965, 19.323], [6.486, 2.954, 23.189], [4.805, 10.934, 19.919], [6.43, 1.906, 19.444], [6.174, 6.534, 15.038], [2.801, 7.036, 19.454], [6.481, 6.954, 21.591], [4.745, 2.973, 19.624], [1.236, 5.537, 22.074], [2.984, 4.42, 21.792], [8.235, 9.343, 23.614], [1.235, 4.099, 23.608], [8.822, 7.996, 18.262], [9.984, 8.198, 23.182], [10.308, 3.366, 18.612], [2.768, 5.934, 17.8], [4.095, 2.822, 14.689], [6.548, 3.225, 17.759], [8.134, 2.982, 19.745], [9.915, 1.681, 19.524], [4.734, 10.789, 22.09], [1.271, 0.895, 19.958], [9.987, 6.95, 21.595], [1.212, 4.576, 17.812], [8.236, 10.79, 22.092], [6.486, 4.425, 21.794], [8.236, 1.657, 23.567], [2.985, 2.952, 23.19], [1.234, 10.789, 22.09], [9.988, 4.42, 21.79], [8.238, 5.537, 22.071], [1.238, 1.655, 23.566], [4.732, 9.341, 23.61], [8.111, 9.864, 18.157], [4.736, 1.655, 23.565], [4.375, 8.106, 19.004], [4.763, 5.812, 19.898], [1.132, 4.389, 15.832], [8.704, 3.636, 16.43], [6.486, 9.679, 21.802], [8.238, 4.099, 23.604], [6.485, 1.706, 21.608], [6.484, 8.197, 23.181], [6.89, 5.916, 17.794], [5.294, 8.498, 15.034], [9.903, 0.382, 18.018], [4.734, 5.536, 22.073], [2.983, 9.675, 21.799], [8.252, 5.88, 19.954], [9.985, 1.701, 21.609], [1.184, 5.647, 19.905], [8.233, 6.902, 23.545], [3.254, 10.926, 17.911], [3.13, 1.684, 19.471], [9.35, 6.617, 14.814], [8.214, 0.471, 19.953], [4.734, 4.098, 23.606], [9.666, 4.614, 15.066], [4.944, 9.691, 17.994], [6.421, 7.045, 19.447], [5.283, 4.94, 13.122], [1.09, 1.295, 15.492], [4.573, 3.251, 12.637], [8.387, 1.016, 14.761], [7.63, 4.457, 14.239], [10.241, 1.29, 13.977], [9.142, 8.157, 12.816], [7.972, 7.368, 16.241], [3.826, 9.01, 16.254], [2.074, 2.915, 14.482], [8.66, 9.481, 16.164], [6.502, 0.635, 17.778], [7.857, 10.081, 12.575], [6.52, 2.425, 15.311], [0.119, 3.8, 11.384], [6.339, 8.489, 16.885], [1.403, 10.104, 16.889], [1.2, 8.158, 18.995], [2.579, 3.175, 18.214], [4.637, 4.485, 17.86]]}, "run_times": ["melt and quench of 2 cells with the learned potential PET-MAD, 64 runs (164 atoms): 2,180 to 5,998 s each on 4 vCPUs (AMD EPYC, Intel Xeon).", "r²SCAN relaxation, 128 runs (164 atoms): 141 to 934 s each on 16 vCPUs (AMD EPYC, Intel Xeon).", "HSE06 single point, 4 runs (164 atoms): 595 to 769 s each on 16 vCPUs (AMD EPYC, Intel Xeon)."]}